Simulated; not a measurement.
{"formula": "CrSb(PO4)2", "space_group": "P2_1/m", "property": "magnetic ground state among collinear orders", "method": {"name": "r²SCAN+U (U = 1 eV on Cr)", "program": "dft", "known_error": "On oxides and halides with a U in our tests, it told rightly whether a magnet has a net moment or is an antiferromagnet in 158 of 184, missed measured ordered moments by 0.3 μB on average, and gave an order to 10 of 11 that really have none. Its competing phases and elements may have used any of our builds. Put on one zero, their energies agreed within 0.13 meV per atom in nine of ten, but about one magnetic run in fifty ended in another state."}, "notes": ["The moments are spins alone, and a site's is that within a sphere whose radius is about 0.4 of its atom's shortest bond.", "The values with spin–orbit coupling rest on a further run, with no atom moved and the spins started along c. All the others leave it out.", "In our tests on oxides, the gap in r²SCAN with a U missed measured ones by 0.5 eV on average, and was about as often too wide as too narrow."], "caution": "Some of these results are doubtful; see the notes after them.", "structure": {"cell": {"a": 4.828, "b": 5.802, "c": 10.993, "beta": 100.65}, "sites": [["Cr", "2e", 0.0476, 0.25, 0.3037], ["Sb", "2e", 0.4941, 0.25, 0.7704], ["P", "2e", 0.5609, 0.25, 0.126], ["P", "2e", 0.8854, 0.25, 0.5706], ["O", "2e", 0.2082, 0.25, 0.6126], ["O", "2e", 0.2805, 0.25, 0.1702], ["O", "2e", 0.5434, 0.25, 0.9904], ["O", "2e", 0.8181, 0.25, 0.4305], ["O", "4f", 0.2469, 0.5461, 0.8062], ["O", "4f", 0.244, 0.537, 0.3744]], "relaxed_in": "r²SCAN+U (U = 1 eV on Cr)", "starting_structure": "a calculated one from the Materials Project"}, "values": {"magnetic_order": "antiferromagnetic", "kind_of_order_is_decided_in_this_method": true, "net_moment_μB_per_formula_unit": 0.0, "site_moments_μB": {"Cr": [2.41, -2.41]}, "with_spin_orbit": {"sizes_of_spin_moments_μB": {"Cr": 2.41}}, "without_it_on_the_same_k_points": {"sizes_of_spin_moments_μB": {"Cr": 2.41}}, "list_of_orders": [{"order": "the ground state's order (spins opposed in all of the Cr–Cr pairs at 4.83 Å, all at 5.29 Å and none at 7.22 Å)", "energy_meV_per_magnetic_atom": -1.7}, {"order": "spins opposed in all of the Cr–Cr pairs at 4.83 Å, all at 5.29 Å and all at 7.22 Å", "energy_meV_per_magnetic_atom": -1.7}, {"order": "spins opposed in all of the Cr–Cr pairs at 4.83 Å, half at 5.29 Å and half at 7.22 Å", "energy_meV_per_magnetic_atom": -1.7}, {"order": "spins opposed in none of the Cr–Cr pairs at 4.83 Å, half at 5.29 Å and half at 7.22 Å", "energy_meV_per_magnetic_atom": -1.4}, {"order": "parallel spins", "energy_meV_per_magnetic_atom": 0}]}, "ground_state": {"method": "r²SCAN+U", "program": "dft", "energy_above_hull_meV_per_atom": 83}, "notes_on_the_results": {"notes": ["By their coarse meshes of k-points, the list's energies can be several meV off.", "Spins are opposed in all of the Cr–Cr pairs at 4.83 Å and in all at 5.29 Å. The spins form (1 0 −1) layers 2.4 Å apart, two up and two down.", "This is the lowest state found from 11 collinear starts. The list's distances and energies, per Cr, are from rougher runs with fewer k-points, on the structure relaxed from parallel spins. With the full k-points, and relaxed only where that promised a gain, this state lies 1.7 meV per Cr below parallel spins. Relaxing this order promised next to no gain, so its structure is the one to which the parallel start relaxed. The list leaves out further states, from −1.4 up."]}}